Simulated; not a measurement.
{"formula": "CsTmZnTe3", "space_group": "Cmcm", "property": "point defect", "of": {"defect": "Pr on Tm's site"}, "method": {"name": "HSE06 supercell at one k-point, with the atoms held where r²SCAN+rVV10 left them after a search in PBEsol, and corrected for its size, with the 4f electrons of Pr held in the core, as many as Pr³⁺ has", "program": "VASP 6.6.1, with our DFT code for the band gap and the permittivities, and pydefect 0.10.1 for the correction", "known_error": "This sort of defect wasn't checked systematically, but donors' levels deeper than 0.1 eV were 0.3 eV from measured ones on average, and anion vacancies' 0.5 eV; any level at which the 4f shell of Pr gains or loses an electron is missing, and so is any charge that needs one."}, "notes": ["Charges from +2 to −2 were calculated, in a supercell of 48 atoms whose images lie 10.6 Å apart. There, at one mean-value k-point, away from Γ, VASP relaxed 15 defect structures with PBEsol, and then, with r²SCAN+rVV10, the best at each charge that the defect held. A relaxation stops, often at its first step in the second functional, once it is predicted to gain under 4 meV more in the first or 8 meV in the second, and that gain is counted. One that runs out of steps may have up to 50 meV left. The size correction (after Kumagai and Oba) uses a static permittivity of 7.1 to 13.5 by axis.", "The 4f electrons of Pr are held in the core, so any band edge, level or trapping that they would bring is left out.", "An electron that might trap itself beside it wasn't sought. Only the nearest neighbours are listed, so longer bonds may be left out.", "The remaining notes are on the crystal's structure and ground state.", "Tm is calculated as trivalent, with its 4f electrons held in the core, so their moment and levels are left out. Its PAW file is pslibrary's, regenerated with an added f projector that was set by agreement with VASP.", "Tm's empty 4f level may really lie below the conduction band, and narrow the gap.", "The gap in r²SCAN+rVV10 is typically 20 to 30% too narrow, by our tests.", "With spin–orbit coupling a gap in r²SCAN+rVV10 is usually too narrow, so it needn't be nearer the real one than the gap without.", "The ground state's values with spin–orbit coupling are our DFT code's without it, plus the changes that VASP finds in r²SCAN, since our DFT code can't add it with our PAW files that hold 4f electrons in the core."], "caution": "The crystal's structure or ground state is in some doubt; see the notes after the results.", "structure": {"cell": {"a": 4.346, "b": 16.742, "c": 11.509}, "sites": [["Cs", "4c", 0, 0.2549, 0.25], ["Tm", "4a", 0, 0, 0], ["Zn", "4c", 0, 0.5401, 0.25], ["Te", "4c", 0, 0.9419, 0.25], ["Te", "8f", 0, 0.3784, 0.5547]], "relaxed_in": "r²SCAN+rVV10", "starting_structure": "a measured one from the Crystallography Open Database"}, "values": {"host_band_gap_eV": 2.09, "stable_charges": [0], "transition_levels": []}, "ground_state": {"method": "r²SCAN+rVV10", "program": "our DFT code", "energy_above_hull_meV_per_atom": 0, "magnetic_order_without_4f_moments": "none"}, "notes_on_the_results": {"notes": ["VASP then ran HSE06 on one of the defect's structures and on the perfect cell, with the atoms held. Those are the states that were stable in r²SCAN or might become so, and the hybrid hasn't tested any other charge. The valence-band top is the perfect cell's highest level, moved by r²SCAN's step from its k-point to the true top, and the gap of 2.1 eV is HSE06's by our DFT code. These values leave out spin–orbit coupling, which narrows the ground state's gap by 0.24 eV. The 4f electrons of Tm are held in the core, so any band edge, level or trapping that they would bring is left out.", "The defect is neutral at every Fermi level, with no level found in the gap. No positive state was found to be stable in the gap. No negative state was found to be stable in the gap.", "Counting from the valence-band top, the study from r²SCAN+rVV10's energies, in the same gap, has no level in the gap.", "At a charge of 0, it has 6 Te at 3.13 to 3.17 Å and 4 Zn at 3.68 Å, where Tm had 6 Te at 3.04 Å and 4 Zn at 3.67 Å.", "The remaining notes are on the crystal's structure and ground state.", "The ground state's band edges weren't searched for again with spin–orbit coupling, so its gap with that may be too wide."]}, "run_times": {"this_property": ["Our DFT code, r²SCAN single point, 2 runs (12 atoms): 7 s (24 k-points) and 13 s (120 k-points) on 4 vCPUs (AMD EPYC).", "Our DFT code, r²SCAN single point with band energies (12 atoms, 24 k-points, bands at 49 k-points): 9 s on 16 vCPUs (Intel Xeon).", "Our DFT code, r²SCAN single point with band energies, 2 runs (12 atoms): 7 s (24 k-points, bands at 8 k-points) and 18 s (81 k-points, bands at 4 k-points) on 4 vCPUs.", "Our DFT code, HSE06 single point with band energies (12 atoms, 24 k-points, bands at 1 k-point): 2.1 min on 16 vCPUs (Intel Xeon).", "Our DFT code, r²SCAN DFPT Γ-point phonons, permittivity and Born charges with their ground state (12 atoms, 48 k-points, 768-point k-mesh for the field's response in a reduced basis): 4.2 min on one H100 GPU.", "pydefect, finite-size charge corrections, 12 runs: 2 to 3 s each on 4 vCPUs, summing to 29 s.", "Its runs, timed or not, include those on the perfect crystal, and the semilocal search for the defect's structures."]}}